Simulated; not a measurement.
{"formula": "C12H8MnN10", "space_group": "P-1", "property": "orbital make-up of the electronic states", "method": {"name": "r²SCAN+rVV10, with Löwdin's projections of the states", "program": "our DFT code", "known_error": "In our tests on 61 crystals, our DFT code and VASP agreed within 0.05 eV on a centre and 1 point on a share nine times in ten, but another choice of orbitals often changes a share by 10 to 60% of itself, and typically moves a centre by 0.1 eV, or by 0.3 for an early metal's d and 0.7 for a metal's p."}, "notes": ["Our DFT code projects the states on free atoms' orbitals, made orthogonal by Löwdin's method, and our own script averages over energy, so counts and shares are approximate.", "A shell's centre is the mean energy of the middle 80% of its filled states, over all its element's atoms, and its marks are the means around their 10% and 90% points. Its count includes its share of the bonds, so a formally empty shell has one too.", "What a shell has below the lowest energy that is counted, as in the 2s bands of N, O and F, is left out, so its count can be short.", "Energies are from the valence-band top, and states are counted down to −12 eV. A shell may have gaps between its marks, so its centre is a mean and needn't be a level. Weight in a distant band can pull a mark far out, and the centre too.", "The shares of the highest filled and the lowest empty state are means over any states that are degenerate with them. Those within 0.3 eV can differ, since a flatter band nearby can outweigh that state.", "The rest of the states lies in shells that aren't named, such as most elements' outer s, or in no orbital, as between the atoms. Most metals' empty p shells aren't projected on, so their neighbours' counts and shares take in part of that weight.", "The remaining notes are on the crystal's structure and ground state.", "Without a U, the gap in r²SCAN+rVV10 of a compound with moments on an open d shell can be several times too narrow.", "r²SCAN+rVV10 can choose the wrong magnetic order, or give one to a crystal that really has none."], "caution": "The crystal's structure or ground state is in some doubt; see the notes after the results.", "structure": {"cell": {"a": 6.256, "b": 7.236, "c": 8.351, "alpha": 86.47, "beta": 68.04, "gamma": 88.79}, "sites": [["Mn", "1a", 0, 0, 0], ["C", "2i", 0.0839, 0.7362, 0.5376], ["C", "2i", 0.1158, 0.2818, 0.4974], ["C", "2i", 0.2373, 0.8937, 0.2628], ["C", "2i", 0.2685, 0.826, 0.4123], ["C", "2i", 0.3015, 0.3707, 0.9254], ["C", "2i", 0.3462, 0.6806, 0.85], ["N", "2i", 0.0406, 0.8742, 0.2389], ["N", "2i", 0.1377, 0.2152, 0.642], ["N", "2i", 0.2169, 0.2329, 1.0017], ["N", "2i", 0.3022, 0.8391, 0.8501], ["N", "2i", 0.415, 0.5115, 0.8333], ["H", "2i", 0.0892, 0.6818, 0.6597], ["H", "2i", 0.2656, 0.3543, 0.4057], ["H", "2i", 0.3725, 0.9685, 0.1591], ["H", "2i", 0.4329, 0.8446, 0.4252]], "relaxed_in": "r²SCAN+rVV10", "starting_structure": "a measured one from the Crystallography Open Database"}, "values": {"filled_shells": {"Mn 3d": {"electrons_per_atom": 5.2, "centre_eV": -2.03, "lower_mark_eV": -5.4, "upper_mark_eV": -0.2}, "C 2p": {"electrons_per_atom": 2.3, "centre_eV": -5.99, "lower_mark_eV": -9.1, "upper_mark_eV": -3.3}, "N 2p": {"electrons_per_atom": 3.3, "centre_eV": -4.76, "lower_mark_eV": -7.6, "upper_mark_eV": -2.0}, "H 1s": {"electrons_per_atom": 0.6, "centre_eV": -7.14, "lower_mark_eV": -9.5, "upper_mark_eV": -4.3}}, "shares_within_0.3_eV_of_the_valence_band_top_percent": {"Mn 3d": 56, "N 2p": 25, "C 2p": 6, "H 1s": 1, "the rest": 12}, "shares_within_0.3_eV_of_the_conduction_band_bottom_percent": {"C 2p": 54, "N 2p": 40, "Mn 3d": 2, "the rest": 4}, "shares_of_the_highest_filled_state_percent": {"Mn 3d": 55, "N 2p": 25, "C 2p": 6, "the rest": 13}, "shares_of_the_lowest_empty_state_percent": {"C 2p": 51, "N 2p": 39, "Mn 3d": 6, "the rest": 4}}, "ground_state": {"method": "r²SCAN+rVV10", "program": "our DFT code", "energy_above_hull_meV_per_atom": 323, "magnetic_order": "antiferromagnetic"}, "notes_on_the_results": {"notes": ["The remaining notes are on the crystal's structure and ground state.", "The crystal's relaxation moved far from the starting structure.", "Its volume ends 10% smaller and its cell's c ends 8% shorter than in the measured structure from which it began. The calculation leaves out thermal and zero-point expansion."]}, "run_times": {"this_property": ["Our DFT code, r²SCAN+rVV10 single point with density of states (62 atoms, 60 k-points, 280-point k-mesh for the density of states, spin-polarised): 4.6 min on 16 vCPUs (AMD EPYC)."]}}